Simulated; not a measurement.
{"material": "amorphous Nd₀.₉In₀.₁O₁.₅ on Ge", "family": "amorphous insulators on silicon, germanium and other cubic channels", "design": {"channel": "Ge", "host": "Nd", "guest": "In", "share": 0.1, "nitrogen": 0}, "what": "one cell of amorphous Nd₀.₉In₀.₁O₁.₅", "formula": "In4Nd34O57", "method": "Quenched from the melt with the learned potential PET-MAD, which also gave the vibrations, and relaxed with its cell in r²SCAN (our DFT code). The gap with vibrations is from one snapshot, so its difference from the gap at rest is noisy. A gap is at Γ. It passes over one filled level for every 20 anions, and up to as many empty ones that are spread over fewer than ten atoms. The optical permittivity is from r²SCAN in VASP.", "check_against_measurements": {"summary": "This method failed its check, against internal photoemission from one group on 12 channels and photoemission from seven groups on silicon. Between channels, a change in the insulator's conduction edge over the channel's valence edge was 0.68 eV off (root mean square), where 0.5 was allowed and predicting no change gives 0.70. A change of insulator was 0.69 eV off for electrons, against 0.64, and 0.87 for holes, against 0.92. Without silica, both were about twice as far off as predicting no change. Against internal photoemission, the conduction edges of insulators other than silica lay 0.5 eV too low on silicon, on average, and 0.5 eV too high on germanium. Barriers for holes were 0.7 eV too high on average, and Al₂O₃'s and HfO₂'s on silicon 0.9 to 2.3 eV too high. Nine of the alloy channels weren't compared, SiGe among them. The channel's gap, which the barrier for electrons subtracts, is unchecked, as are the density, the permittivity and the bonds.", "properties": {}}, "known_limit": "Where our DFT code holds a lanthanide's 4f shell in the core, it uses pslibrary's PAW files with an added f projector. That projector was set by agreement with VASP, so a repeat in VASP isn't wholly independent.", "caveats": ["The learned potential treated Nd as La. DFT has Nd with its 4f shell in the core, so the edges leave out any 4f levels.", "By our own rule, a cell is partly crystallised if its cations' strongest Bragg peak is over half a perfect crystal's. Glassy ones have 0.15 to 0.4 of it, and some lie between.", "The hybrid's gaps of these glasses can miss those of real films by about 2 eV either way. Silica's is 9.9 eV against a measured 8.9 (Afanas'ev and Stesmans, 2000)."], "quench_ps": 13.8, "partly_crystallised": false, "density_g_cm3": 6.405, "optical_permittivity_zz": 4.079, "gap_ev": {"r2scan": 3.263, "hse06": 4.226, "dielectric_dependent_pbe0": 4.918, "dielectric_dependent_pbe0_with_vibrations": 4.796}, "cations": {"In": {"anions_around": 5.0, "median_bond_angstrom": 2.143}, "Nd": {"anions_around": 6.118, "median_bond_angstrom": 2.403}}, "largest_force_left_ev_angstrom": 0.051, "structure_from_learned_potential": {"lattice_angstrom": [[11.961, 0.0, 0.0], [0.0, 11.961, 0.0], [0.0, 0.0, 11.961]], "sites_fractional": [["O", 0.4911, 0.192, 0.2831], ["Nd", 0.1849, 0.3603, 0.6528], ["O", 0.5836, 0.874, 0.2374], ["O", 0.9449, 0.6697, 0.9115], ["Nd", 0.4392, 0.0189, 0.2194], ["O", 0.3308, 0.3435, 0.7909], ["O", 0.7906, 0.8152, 0.0822], ["O", 0.3365, 0.6396, 0.7757], ["O", 0.0368, 0.4701, 0.5468], ["O", 0.2358, 0.2745, 0.2801], ["O", 0.3709, 0.7214, 0.5284], ["O", 0.8511, 0.2045, 0.8342], ["O", 0.1003, 0.7429, 0.0943], ["Nd", 0.6446, 0.1676, 0.4153], ["Nd", 0.9094, 0.6488, 0.112], ["Nd", 0.9442, 0.5629, 0.6884], ["O", 0.0888, 0.972, 0.4452], ["Nd", 0.2872, 0.6127, 0.3911], ["O", 0.3522, 0.0536, 0.7217], ["O", 0.7174, 0.6259, 0.2232], ["Nd", 0.0789, 0.8542, 0.2896], ["Nd", 0.8486, 0.3319, 0.1896], ["Nd", 0.9357, 0.0912, 0.4234], ["Nd", 0.7271, 0.5166, 0.3896], ["O", 0.6349, 0.133, 0.7258], ["Nd", 0.874, 0.849, 0.8903], ["O", 0.4975, 0.7944, 0.0247], ["O", 0.4206, 0.4703, 0.2626], ["O", 0.134, 0.5201, 0.2941], ["O", 0.1184, 0.218, 0.808], ["Nd", 0.0805, 0.3521, 0.393], ["In", 0.2546, 0.7313, 0.6499], ["O", 0.1265, 0.7249, 0.4431], ["Nd", 0.5065, 0.8408, 0.4562], ["O", 0.3162, 0.2288, 0.5634], ["O", 0.0952, 0.6923, 0.7064], ["Nd", 0.253, 0.0452, 0.5297], ["Nd", 0.7109, 0.4813, 0.9331], ["O", 0.5653, 0.8306, 0.6552], ["O", 0.5538, 0.5043, 0.0452], ["O", 0.8871, 0.4606, 0.049], ["O", 0.089, 0.4702, 0.8069], ["Nd", 0.686, 0.6708, 0.6405], ["Nd", 0.7639, 0.8223, 0.3101], ["O", 0.251, 0.1032, 0.9977], ["O", 0.9067, 0.4611, 0.3298], ["Nd", 0.25, 0.4492, 0.1467], ["Nd", 0.6763, 0.1534, 0.918], ["Nd", 0.472, 0.7826, 0.8286], ["O", 0.9092, 0.9535, 0.2926], ["O", 0.99, 0.2159, 0.268], ["Nd", 0.285, 0.7965, 0.092], ["O", 0.3746, 0.3423, 0.0284], ["In", 0.6378, 0.9024, 0.0564], ["Nd", 0.7245, 0.3198, 0.6703], ["O", 0.1274, 0.3161, 0.048], ["Nd", 0.152, 0.1472, 0.1648], ["O", 0.732, 0.4913, 0.5822], ["Nd", 0.538, 0.3271, 0.1436], ["Nd", 0.7078, 0.9677, 0.6581], ["O", 0.5534, 0.2791, 0.5356], ["O", 0.5735, 0.0673, 0.0734], ["Nd", 0.5324, 0.6515, 0.1714], ["O", 0.2975, 0.5884, 0.0171], ["Nd", 0.0067, 0.8366, 0.594], ["Nd", 0.429, 0.4909, 0.8835], ["In", 0.252, 0.2607, 0.9265], ["Nd", 0.9725, 0.129, 0.708], ["Nd", 0.3914, 0.3205, 0.41], ["O", 0.9362, 0.7186, 0.2891], ["O", 0.8937, 0.9932, 0.592], ["O", 0.8401, 0.4363, 0.7937], ["O", 0.3717, 0.7304, 0.2575], ["Nd", 0.2099, 0.992, 0.8335], ["O", 0.6691, 0.9727, 0.4627], ["O", 0.8897, 0.6738, 0.5261], ["Nd", 0.146, 0.649, 0.8942], ["O", 0.0753, 0.2047, 0.5459], ["O", 0.4038, 0.0009, 0.4116], ["O", 0.2768, 0.8251, 0.8988], ["O", 0.8004, 0.2072, 0.5267], ["In", 0.001, 0.6009, 0.4079], ["O", 0.2346, 0.9663, 0.1991], ["O", 0.588, 0.6242, 0.8209], ["O", 0.7102, 0.304, 0.0477], ["O", 0.8203, 0.7936, 0.7139], ["Nd", 0.4546, 0.2108, 0.7015], ["O", 0.267, 0.4428, 0.4898], ["O", 0.696, 0.9478, 0.8876], ["Nd", 0.9808, 0.3491, 0.9084], ["O", 0.6442, 0.6979, 0.4444], ["O", 0.0129, 0.9608, 0.8037], ["O", 0.6862, 0.3389, 0.2949], ["O", 0.1977, 0.8959, 0.6469], ["O", 0.5955, 0.3502, 0.8314]]}, "structure_after_r2scan": {"lattice_angstrom": [[11.748, -0.085, 0.173], [-0.085, 11.815, -0.007], [0.173, -0.007, 11.724]], "sites_fractional": [["O", 0.4798, 0.1926, 0.2827], ["Nd", 0.1816, 0.3631, 0.6529], ["O", 0.5853, 0.8868, 0.2381], ["O", 0.9433, 0.6689, 0.9143], ["Nd", 0.4341, 0.0159, 0.2256], ["O", 0.3298, 0.3483, 0.7891], ["O", 0.7932, 0.822, 0.0843], ["O", 0.3388, 0.6323, 0.7791], ["O", 0.03, 0.4735, 0.5534], ["O", 0.2327, 0.2762, 0.2842], ["O", 0.3789, 0.7056, 0.5262], ["O", 0.8512, 0.2074, 0.8233], ["O", 0.1041, 0.7388, 0.0966], ["Nd", 0.6315, 0.1612, 0.4155], ["Nd", 0.907, 0.6489, 0.115], ["Nd", 0.9503, 0.5738, 0.7033], ["O", 0.0931, 0.9761, 0.4501], ["Nd", 0.2837, 0.6138, 0.3869], ["O", 0.3495, 0.065, 0.7234], ["O", 0.7152, 0.6235, 0.2115], ["Nd", 0.0797, 0.854, 0.2939], ["Nd", 0.8486, 0.3313, 0.1907], ["Nd", 0.9326, 0.089, 0.4266], ["Nd", 0.7126, 0.5079, 0.3799], ["O", 0.6335, 0.1338, 0.7088], ["Nd", 0.877, 0.8491, 0.8927], ["O", 0.5025, 0.7898, 0.0255], ["O", 0.4139, 0.4826, 0.2685], ["O", 0.1289, 0.5216, 0.292], ["O", 0.1154, 0.2253, 0.8082], ["Nd", 0.073, 0.3551, 0.3959], ["In", 0.2602, 0.7261, 0.6498], ["O", 0.1265, 0.7282, 0.4465], ["Nd", 0.5093, 0.8347, 0.4543], ["O", 0.3135, 0.2342, 0.5623], ["O", 0.0988, 0.7035, 0.7197], ["Nd", 0.2602, 0.0485, 0.5335], ["Nd", 0.7129, 0.4761, 0.9321], ["O", 0.5634, 0.8248, 0.6536], ["O", 0.5523, 0.4912, 0.0463], ["O", 0.8879, 0.4628, 0.0502], ["O", 0.0927, 0.4754, 0.8124], ["Nd", 0.693, 0.6709, 0.6314], ["Nd", 0.7645, 0.8264, 0.3046], ["O", 0.2383, 0.0981, 0.9973], ["O", 0.8963, 0.4614, 0.3326], ["Nd", 0.2496, 0.4428, 0.1494], ["Nd", 0.6753, 0.156, 0.9031], ["Nd", 0.4764, 0.7687, 0.8289], ["O", 0.9163, 0.956, 0.2885], ["O", 0.985, 0.2167, 0.2712], ["Nd", 0.2909, 0.794, 0.0959], ["O", 0.3721, 0.3336, 0.0292], ["In", 0.6371, 0.9097, 0.057], ["Nd", 0.7308, 0.321, 0.6572], ["O", 0.1186, 0.3137, 0.053], ["Nd", 0.1483, 0.1482, 0.1711], ["O", 0.7201, 0.4912, 0.5721], ["Nd", 0.5423, 0.3055, 0.131], ["Nd", 0.7071, 0.9631, 0.6581], ["O", 0.5503, 0.2892, 0.53], ["O", 0.5669, 0.0796, 0.0695], ["Nd", 0.5284, 0.6414, 0.167], ["O", 0.3047, 0.5889, 0.0249], ["Nd", 0.0147, 0.8421, 0.599], ["Nd", 0.4314, 0.4854, 0.8858], ["In", 0.2482, 0.2567, 0.9256], ["Nd", 0.9809, 0.125, 0.7126], ["Nd", 0.3897, 0.3284, 0.407], ["O", 0.9322, 0.7187, 0.2955], ["O", 0.8927, 0.9949, 0.5977], ["O", 0.8407, 0.4353, 0.7872], ["O", 0.3792, 0.7408, 0.2632], ["Nd", 0.2159, 0.9835, 0.8365], ["O", 0.6793, 0.9677, 0.459], ["O", 0.8942, 0.6824, 0.5433], ["Nd", 0.1517, 0.6491, 0.9026], ["O", 0.0679, 0.2136, 0.5485], ["O", 0.4159, 0.0034, 0.4223], ["O", 0.2849, 0.821, 0.901], ["O", 0.7953, 0.2155, 0.5011], ["In", 0.9941, 0.6018, 0.4152], ["O", 0.2371, 0.9638, 0.2019], ["O", 0.5934, 0.612, 0.8203], ["O", 0.7205, 0.2957, 0.0383], ["O", 0.8184, 0.7932, 0.7225], ["Nd", 0.4544, 0.2226, 0.697], ["O", 0.2573, 0.446, 0.4873], ["O", 0.7019, 0.9551, 0.8867], ["Nd", 0.9786, 0.3501, 0.9071], ["O", 0.6523, 0.6995, 0.4363], ["O", 0.0208, 0.9584, 0.8059], ["O", 0.6756, 0.3337, 0.2853], ["O", 0.2104, 0.8944, 0.646], ["O", 0.593, 0.3403, 0.8285]]}, "run_times": ["r²SCAN and HSE06 on the channel's crystal in our DFT code (8 atoms): 44 s on 16 vCPUs (Intel Xeon).", "melt, quench and vibrations of the glass with PET-MAD, 6 runs (95 atoms): 1,326 to 1,377 s each on 4 vCPUs (AMD EPYC).", "r²SCAN relaxation of the glass in our DFT code, 6 runs (95 atoms): 189 to 937 s each on 16 vCPUs (AMD EPYC).", "levels of the glass in our DFT code, once with HSE06 and twice with dielectric-dependent PBE0, 6 runs (95 atoms): 258 to 744 s each on 16 vCPUs (AMD EPYC, Intel Xeon).", "melt and quench of the insulator on the channel with PET-MAD, 10 runs (224 atoms): 914 to 1,237 s each on 16 vCPUs (AMD EPYC, Intel Xeon).", "r²SCAN relaxation of the stack in our DFT code, 10 runs (224 atoms): 381 to 754 s each on 16 vCPUs (AMD EPYC, Intel Xeon)."]}